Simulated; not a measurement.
{"formula": "In2S3", "space_group": "Cc", "property": "Bader charges", "method": {"name": "r²SCAN+rVV10, with Bader's analysis of the density", "program": "our DFT code", "known_error": "In our tests on over 100 crystals, our DFT code's and VASP's mean charges of an element differed by 0.01 e in the median, and by about 0.3 e at most, in perchlorates, where our DFT code's match a calculation with all the electrons."}, "notes": ["Sites are numbered by element in the order of the structure's list, and are given only where an element's atoms differ by 0.05 e or more.", "A Bader charge is not an oxidation state: in a salt it's usually smaller, and in an alloy it also counts how the atoms share the space.", "Our own script averages the atoms' charges, and gives any maximum of the density on a bond between two like atoms of a non-metal or metalloid to those atoms.", "The remaining notes are on the crystal's structure and ground state.", "The gap in r²SCAN+rVV10 is typically 20 to 30% too narrow, by our tests."], "structure": {"cell": {"a": 6.851, "b": 11.776, "c": 6.816, "beta": 109.52}, "sites": [["In", "4a", 0, 0.083, 0], ["In", "4a", 0.0281, 0.2594, 0.5038], ["S", "4a", 0.1298, 0.4236, 0.354], ["S", "4a", 0.1426, 0.2602, 0.8926], ["S", "4a", 0.167, 0.0824, 0.3885]], "relaxed_in": "r²SCAN+rVV10", "starting_structure": "a calculated one from the Alexandria database"}, "values": {"mean_charges_e": {"In": 1.31, "S": -0.88}, "charges_of_unlike_sites_e": {"S1": -0.84, "S2": -0.9, "S3": -0.9}, "mean_basin_volumes_Å3": {"In": 18.9, "S": 30.6}}, "ground_state": {"method": "r²SCAN+rVV10", "program": "our DFT code", "energy_above_hull_meV_per_atom": 67, "magnetic_order": "none"}, "notes_on_the_results": {"notes": ["The remaining notes are on the crystal's structure and ground state.", "The crystal lies 67 meV per atom above another structure of this formula, a measured one (COD 4000813) in space group I4_1/amd."]}, "run_times": {"this_property": ["Our DFT code, r²SCAN+rVV10 single point with Bader charges (10 atoms, 160 k-points): 13 s on 16 vCPUs (AMD EPYC)."]}}